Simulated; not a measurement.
{"formula": "Bi6SnO12", "space_group": "R-3", "property": "band gap", "method": {"name": "HSE06, without phonons or spin–orbit coupling", "program": "dft", "known_error": "In our tests HSE06 and r²SCAN disagreed on which magnets are half-metals, as on Co₂MnSi and Co₂FeSi, and we have no test of one spin's gap against measurement."}, "notes": ["HSE06 exaggerates a metal's splitting of the spins, and can make a half-metal of one that really has no such gap, or no moments.", "The calculation keeps the crystal's symmetry, so it could miss a gap that needs orbitals or charges to order, or atoms to pair.", "The remaining notes are on the crystal's structure and ground state.", "Without a U, r²SCAN can turn an insulating oxide or halide with moments into a metal.", "r²SCAN can give a metal moments that are too large, or that the real one lacks, and can choose the wrong order."], "caution": "The crystal's structure or ground state is in some doubt; see the notes after the results.", "structure": {"cell": {"a": 10.21, "c": 9.534}, "sites": [["Bi", "18f", 0.0478, 0.2482, 0.6634], ["Sn", "3a", 0, 0, 0], ["O", "18f", 0.0387, 0.2078, 0.385], ["O", "18f", 0.0458, 0.1911, 0.8851]], "relaxed_in": "r²SCAN", "starting_structure": "a calculated one from the Alexandria database"}, "values": {"band_gap_eV": 0.0, "gap_of_one_spin_eV": 3.82, "sizes_of_the_largest_moments_within_atomic_spheres_μB": {"O": 0.17}}, "ground_state": {"method": "r²SCAN", "program": "dft", "energy_above_hull_meV_per_atom": 96, "band_gap_eV": 0.0, "band_gap_with_spin_orbit_eV": 0.0, "magnetic_order": "ferromagnetic", "kind_of_order_is_decided_in_this_method": false}, "notes_on_the_results": {"notes": ["It is a half-metal in HSE06: the majority spin has a gap of 3.82 eV, with the Fermi level about 0.3 eV above the gap's lower edge.", "In r²SCAN it isn't a half-metal.", "The remaining notes are on the crystal's structure and ground state.", "The magnetic order is undecided, since the lowest states are too close to rank with confidence.", "The ground state's Fermi level lies about 0.4 eV below a gap of about 2.8 eV, with 2 holes between them for every 19 atoms.", "By the formula's charges, its Bi has a partly filled s shell, so in the real crystal those ions may split into two valences, and have no moments. In our tests the lowest forms of BaBiO₃, SrBiO₃ and BiO₂ had two Bi sites and no moments."]}, "run_times": {"this_property": ["HSE06 single point with band energies (19 atoms, 54 k-points, bands at 13 k-points, spin-polarised): 9.6 min on 16 vCPUs (AMD EPYC)."]}}